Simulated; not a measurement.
{"formula": "CaBi4O9", "space_group": "P2/c", "property": "point defect", "of": {"defect": "Ca vacancy"}, "method": {"name": "r²SCAN supercell at one k-point, searched from several starting structures in PBEsol, corrected for its size, and set against HSE06's band edges", "program": "VASP 6.6.1, with our DFT code for the band edges and the permittivity, and pydefect 0.10.1 for the correction", "known_error": "This sort of defect wasn't checked systematically, but donors' levels deeper than 0.1 eV were 0.4 eV from measured ones on average, and anion vacancies' 0.6 eV; formation energies were 0.5 eV off for Schottky and Frenkel pairs, nearly all in halides, and a like calculation of neutral oxygen vacancies was 0.8 eV off."}, "notes": ["Charges from +2 to −2 were calculated, in a supercell of 56 atoms whose images lie 10.0 Å apart. There, at one mean-value k-point, away from Γ, VASP relaxed 16 defect structures with PBEsol, and then, with r²SCAN, the best at each charge that the defect held. A relaxation stops, often at its first step in the second functional, once it is predicted to gain under 4 meV more in the first or 8 meV in the second, and that gain is counted. One that runs out of steps may have up to 50 meV left. The size correction (after Kumagai and Oba) uses a static permittivity of 21 to 30 by axis.", "The band edges are HSE06's, by our DFT code, 2.2 eV apart. Aligned by the mean electrostatic potential, HSE06's valence-band top lies 0.52 eV below r²SCAN's, and its conduction-band bottom 0.26 eV above r²SCAN's, whose gap is 1.41 eV with the supercell's settings. These values leave out spin–orbit coupling, which narrows the ground state's gap by 0.05 eV. Unless it is said below, a deep level stays put while those edges move, so its depth changes by that edge's shift.", "Only the nearest neighbours are listed, so longer bonds may be left out.", "The remaining notes are on the crystal's structure and ground state.", "The gap in r²SCAN is typically 20 to 30% too narrow, by our tests."], "caution": "Some of these results are doubtful; see the notes after them.", "structure": {"cell": {"a": 8.248, "b": 5.712, "c": 11.406, "beta": 129.98}, "sites": [["Ca", "2e", 0, 0.2399, 0.25], ["Bi", "4g", 0.202, 0.2992, 0.0497], ["Bi", "4g", 0.3882, 0.2491, 0.8541], ["O", "2f", 0.5, 0.4274, 0.25], ["O", "4g", 0.1062, 0.4219, 0.6372], ["O", "4g", 0.1792, 0.0747, 0.1744], ["O", "4g", 0.2694, 0.047, 0.9523], ["O", "4g", 0.2896, 0.4846, 0.4449]], "relaxed_in": "r²SCAN", "starting_structure": "a calculated one from the Materials Project"}, "values": {"stable_charges": null, "transition_levels": null, "formation_energy_with_fermi_level_at_valence_band_top_eV": null, "formation_energy_with_fermi_level_in_mid_gap_eV": null}, "ground_state": {"method": "r²SCAN", "program": "our DFT code", "energy_above_hull_meV_per_atom": 26, "magnetic_order": "none"}, "notes_on_the_results": {"notes": ["The defect's levels aren't settled, since at a charge of +1 and 0 the whole cell rearranged. Started from the same rearrangement, the perfect supercell gains nothing that matters in PBEsol, so the rearrangement is the defect's own, and reaches too far for this cell.", "The study goes on without counting those runs of the defect, so none of the numbers below is settled. That leaves no calculated state at a charge of +1, though one there may be stable. It may lie far lower, so any formation energy below may be far too high, and any charge beyond those that were calculated is a guess. As the Fermi level rises through the gap, the defect's charge goes from +2 to −2. (+2/−2) isn't settled: at a charge of +1, a state that holds its electron may be missing. The charge of +2 may not be stable at all, since the state at a charge of −1 may lie lower. The charge of −2 may not be stable at all, since the state at a charge of +1 may lie lower.", "At a charge of +2, one O atom nearby moves 2.1 Å away from the site, and then has 2 Bi at 2.09 to 2.23 Å, while one other O atom moves 2.1 Å away from the site, and 4 atoms have between them formed 2 Bi–O bonds of 2.23 Å. At a charge of −2, its 8 nearest O (at first 2.34 to 2.76 Å away) move by 0.1 to 0.3 Å outwards.", "Formation energy, not settled: 2.84 eV with the Fermi level in mid-gap (1.17 eV at the valence-band top and 0.65 eV at the conduction-band bottom), with a chemical potential, counted from the element at 0 K, of −6.87 eV for Ca, in equilibrium with solid Bi₄O₇ from the Materials Project, solid BiO₂ from the Materials Project and solid Ca₂Bi₂O₇ (structure by analogy). By these energies the crystal can't form from O₂ at 1000 K and 1 bar (−1.10 eV for O), so, of the growths that its competing phases allow, the one that needs the least of that gas is taken, whether or not it is the best. These energies put the crystal 26 meV per atom above its competing phases of other formulas, which is within the functional's error, so it is taken as level with them, which narrows the chemical potentials' range or fixes them.", "At a charge of +1 and 0 at least one starting structure didn't settle, or rearranged the whole cell, and is left out.", "These further numbers aren't settled. A state at a charge of −1 isn't counted, since a carrier might trap itself more deeply. States at a charge of +1 and 0 aren't counted, since the whole cell rearranged. If they are counted, then by r²SCAN's own states, at +2, +1, 0, −1 and −2, the metastable (−1/−2) lies 0.30 eV above the valence-band top, (+2/0) lies 0.78 eV above the valence-band top, (0/−2) lies 1.03 eV below the conduction-band bottom, the metastable (+2/+1) lies 0.82 eV below the conduction-band bottom and the uncounted state at a charge of +1 misses being stable by 0.59 eV. A carrier in a wide orbital is counted from its band edge there, and moves with it from r²SCAN to HSE06. The energy of so spread a hole depends on the cell. At its one k-point, the perfect crystal's highest filled level lies 0.07 eV below the valence-band top. The formation energy in mid-gap is then 2.72 eV, under the conditions of growth that favour the defect most."]}, "run_times": {"this_property": ["Our DFT code, r²SCAN single point (28 atoms, 24 k-points): 11 s on 4 vCPUs (Intel Xeon 6975P-C).", "Our DFT code, HSE06 single point with band energies (28 atoms, 48 k-points, bands at 2 k-points): 2.9 min on 32 vCPUs (AMD EPYC).", "Our DFT code, r²SCAN single point with band energies (28 atoms, 48 k-points, bands at 4 k-points): 22 s on 4 vCPUs (AMD EPYC 9R14).", "Our DFT code, r²SCAN DFPT Γ-point phonons, permittivity and Born charges with their ground state (28 atoms, 48 k-points, further k-points of its own for the field's response): 8 s on one H100 GPU.", "pydefect, finite-size charge corrections, 16 runs: 2 to 4 s each on 4 vCPUs, summing to 38 s.", "Its runs, timed or not, include those on the perfect crystal, and any on an element, but not those behind its hull of competing phases."]}}